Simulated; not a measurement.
{"formula": "Ba4GaBi8", "space_group": "Pmm2", "property": "plasma frequency and Fermi velocity", "method": {"name": "r²SCAN+rVV10", "program": "The DFT code and BoltzTraP2 26.3.1", "known_error": "In our tests on 28 metals, its plasma frequencies missed the measured ones by 13% in the median and were mostly too high, most of all in the magnets Fe and FeSn, at 1.7 and 2.6 times the measured."}, "notes": ["BoltzTraP2 interpolated the bands from 1452 irreducible k-points. The sums over the Fermi surface are at 300 K, without spin–orbit coupling. The plasma frequency is Drude's, unscreened. All electrons are taken to have one mean free path λ, which isn't calculated. Correlations that make electrons heavier are left out."], "values": {"plasma_frequency_eV": 3.41, "rms_fermi_velocity_1e5_m_per_s": 6.34, "resistivity_times_mean_free_path_1e-16_ohm_m2": 30.6, "lowest_plasma_frequency_eV": 1.42, "highest_plasma_frequency_eV": 4.28, "resistivity_times_mean_free_path_along_best_axis_1e-16_ohm_m2": 21.8, "resistivity_times_mean_free_path_along_worst_axis_1e-16_ohm_m2": 103}, "structure": {"cell": {"a": 4.729, "b": 5.115, "c": 19.138}, "sites": [["Ba", "1a", 0, 0, 0], ["Ba", "1b", 0, 0.5, 0.4797], ["Ba", "1c", 0.5, 0, 0.1983], ["Ba", "1d", 0.5, 0.5, 0.6991], ["Ga", "1a", 0, 0, 0.7708], ["Bi", "1a", 0, 0, 0.3453], ["Bi", "1a", 0, 0, 0.6215], ["Bi", "1b", 0, 0.5, 0.1567], ["Bi", "1b", 0, 0.5, 0.8549], ["Bi", "1c", 0.5, 0, 0.5091], ["Bi", "1c", 0.5, 0, 0.8543], ["Bi", "1d", 0.5, 0.5, 0.0485], ["Bi", "1d", 0.5, 0.5, 0.3331]], "relaxed_in": "r²SCAN+rVV10", "starting_structure": "a calculated one from the Alexandria database"}, "ground_state": {"method": "r²SCAN+rVV10", "program": "dft", "energy_above_hull_meV_per_atom": 57, "magnetic_order": "none"}, "notes_on_the_results": {"notes": ["The plasma frequency is 4.28 eV along b, 3.82 along a and 1.42 along c, with a root mean square of 3.41. On their own k-mesh, these sums have 0.39 states per eV and atom at the Fermi level.", "The resistivity times λ is 21.8 × 10⁻¹⁶ Ω m² along b, 23.6 along a and 103 along c, with a harmonic mean of 30.6."]}, "run_times": {"this_property": ["r²SCAN+rVV10 single point with band energies, 9 runs (13 atoms, 98 k-points): from 20 s (bands at 42 k-points) to 3.4 min (bands at 1,452 k-points) on 16 vCPUs (AMD EPYC), summing to 12 min.", "BoltzTraP2, band interpolation and Boltzmann transport, 5 runs (13 atoms, 8 bands): from 3 s (42 irreducible k-points) to 15 s (1,452 irreducible k-points) on 4 vCPUs (AMD EPYC), summing to 32 s.", "Together these used 3.4 vCPU-hours."]}}